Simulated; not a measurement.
{"formula": "Zn2SnTe4", "space_group": "P-42m", "property": "plasma frequency and Fermi velocity", "method": {"name": "r²SCAN+rVV10", "program": "The DFT code and BoltzTraP2 26.3.1", "known_error": "In our tests on 28 metals, its plasma frequencies missed the measured ones by 13% in the median and were mostly too high, most of all in the magnets Fe and FeSn, at 1.7 and 2.6 times the measured."}, "caution": "Some of these results are doubtful; see the notes after them.", "structure": {"cell": {"a": 6.055, "c": 6.008}, "sites": [["Zn", "2e", 0.5, 0, 0], ["Sn", "1b", 0.5, 0.5, 0.5], ["Te", "4n", 0.2241, 0.2241, 0.257]], "relaxed_in": "r²SCAN+rVV10", "starting_structure": "a calculated one from the Alexandria database"}, "values": {"plasma_frequency_eV": null, "rms_fermi_velocity_1e5_m_per_s": null, "resistivity_times_mean_free_path_1e-16_ohm_m2": null}, "ground_state": {"method": "r²SCAN+rVV10", "program": "dft", "energy_above_hull_meV_per_atom": 30, "magnetic_order": "none"}, "notes_on_the_results": {"notes": ["BoltzTraP2 interpolated the bands from 1496 irreducible k-points. The sums over the Fermi surface are at 300 K, without spin–orbit coupling. The plasma frequency is Drude's, unscreened. All electrons are taken to have one mean free path λ, which isn't calculated. Correlations that make electrons heavier are left out. The figures below failed a check, so they are only a guide, and aren't given as values.", "The plasma frequency is 0.11 eV in the ab plane and 0.15 along c, with a root mean square of 0.13. The root-mean-square velocity is 2.90 × 10⁵ m/s. On their own k-mesh, these sums have 0.002 states per eV and atom at the Fermi level.", "The resistivity times λ is 12000 × 10⁻¹⁶ Ω m² in the ab plane and 6900 along c, with a harmonic mean of 9600. A product of over 999 isn't given as a value, since it is only rough, and the k-mesh's noise can make it far too low.", "With under 0.02 states per eV and atom at the Fermi level the sums are unsure, since the k-meshes may miss or misjudge such small pockets of carriers. The valence and conduction bands overlap by next to nothing, if at all, so the number of carriers depends strongly on the temperature.", "A plasma frequency under 0.2 eV may be mostly the k-mesh's noise.", "The remaining notes are on the crystal's structure and ground state.", "The ground state's bands, in r²SCAN+rVV10, touch or overlap only slightly, and that functional can close a real gap."]}, "run_times": {"this_property": ["r²SCAN+rVV10 single point with band energies (7 atoms, 200 k-points, bands at 45 k-points): 22 s on 4 vCPUs (AMD EPYC).", "r²SCAN+rVV10 single point with band energies, 8 runs (7 atoms, 200 k-points): from 13 s (bands at 320 k-points) to 38 s (bands at 1,496 k-points) on 16 vCPUs (AMD EPYC), summing to 2.6 min.", "BoltzTraP2, band interpolation and Boltzmann transport, 5 runs (7 atoms, 4 bands): from 2 s (100 irreducible k-points) to 16 s (1,496 irreducible k-points) on 4 vCPUs (AMD EPYC), summing to 31 s.", "Together these used 45 vCPU-minutes."]}}